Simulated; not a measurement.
{"formula": "La3Co4Ge4", "space_group": "C2/m", "property": "altermagnetism and spin splitting", "method": {"name": "r²SCAN", "program": "dft", "known_error": "Its classing of a given order agreed with a second analysis for all 137 antiferromagnets in our tests, so it is as sure as the calculated order and structure."}, "notes": ["These values belong to the calculated collinear order, which may well not be the real one, and another order would have others.", "The remaining notes are on the crystal's structure and ground state.", "r²SCAN puts the magnetic metals Cr, Fe and Co too low in energy beside many of their compounds, so one that has been made can seem unstable, most of all where that element is among its competing phases.", "r²SCAN can give a metal moments that are too large, or that the real one lacks, and can choose the wrong order."], "caution": "The crystal's structure or ground state is in some doubt; see the notes after the results.", "values": {"is_altermagnet": false, "largest_spin_moment_within_a_sphere_μB": 1.58}, "structure": {"cell": {"a": 24.203, "b": 4.293, "c": 4.265, "beta": 99.23}, "sites": [["La", "2a", 0, 0, 0], ["La", "4i", 0.1541, 0, 0.6698], ["Co", "4i", 0.2486, 0, 0.269], ["Co", "4i", 0.4011, 0, 0.9273], ["Ge", "4i", 0.2987, 0, 0.8066], ["Ge", "4i", 0.4461, 0, 0.4605]], "relaxed_in": "r²SCAN", "starting_structure": "a calculated one from the Open Quantum Materials Database"}, "ground_state": {"method": "r²SCAN", "program": "dft", "energy_above_hull_meV_per_atom": 75, "magnetic_order": "antiferromagnetic"}, "notes_on_the_results": {"notes": ["In the calculated order, spins are opposed in all of the Co1–Co1 pairs at 2.91 Å and in none at 3.15 Å. An element's sites are numbered as they come in the structure. The real crystal's pattern can be another.", "It isn't an altermagnet, since a translation takes one spin's atoms to the other's, which makes the two spins' bands the same at every k-point. None of the orders that were searched is one.", "The remaining notes are on the crystal's structure and ground state.", "The crystal's relaxation began in space group Immm with 11 atoms in the primitive cell, and didn't keep that symmetry.", "Another structure of this formula, one from Alexandria in space group I-43m, lies 35 meV per atom below the crystal."]}}